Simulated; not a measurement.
{"step": "Rh(Cp)* → Rh(cyclo[CCHCHCHCH])* + H*", "abbreviations": {"Cp": "cyclopentadienyl, C5H5"}, "face": "Rh(211)", "about": "Part of a network of reactions for the thermal atomic layer deposition of Rh on itself. The slab was cut from the crystal at rev-vdW-DF2's lattice (a = 3.811 Å), and is 8.4 Å thick, with its lowest 50% of atoms held. It has (111) terraces three atoms wide, between (100) steps. In rev-vdW-DF2's tests of this slab with Cl, CO and an adatom, a finer k-mesh than the energies' moved an energy of adsorption by up to 0.02 eV (1.3%), a wider cell (where the site was the same) by 0.006 eV (0.4%), and more held layers by 0.03 eV (1.7%), where the percentages are of those energies' mean size. The clean slab has no moment in rev-vdW-DF2, but r²SCAN+rVV10 has a magnetic state that is 2 meV an atom lower, which isn't used.", "method": "Plane-wave PAW DFT in our DFT code. rev-vdW-DF2 made the structures and vibrations, from starts that learned potentials proposed, and r²SCAN+rVV10, optB88-vdW and RPBE are single points on those structures. optB88-vdW is close kin to rev-vdW-DF2, so their agreement shows little, and RPBE has no dispersion, so it binds large fragments too weakly. A star marks what is adsorbed. Each fragment is alone in its cell on a clean face, where a film that grows is crowded and rough. Energies are electronic, with no zero-point energy unless they say so. The slab is Rh72, with its lowest 36 atoms held, in a cell of 1.07 nm² by 25 Å, with a dipole correction. Its k-mesh is 2×2 shifted for structures and 3×3 for energies, which are extrapolated from a Gaussian smearing of 0.2 eV. Each energy had a search for lower electronic states. rev-vdW-DF2's also tested for a magnet, and the other methods have spin only where it found one. Wavenumbers are with the slab held still, so by the reduced mass the stretch of a bond to one of its atoms is too low, by up to about half where that atom is much the lighter. Reactants and products are each at their lowest found, and apart, from runs that aren't among those timed here. Atoms count as bonded within 1.22 times the sum of their covalent radii plus 0.1 Å, and hollows of different stacking aren't told apart.", "search": "The learned potential PET-MAD began 18 scans and 40 guesses with the bonds half made, and refined the lowest, which it also tried at 24 other places. Another learned potential climbed from 32 copies of the lowest tops. DFT tried 2 of the lowest paths, and a lower one may exist. Moves between sites and conformers are taken to be faster than the step. One calculator jumped between all these structures, which is the likely cause of any warning on its trajectory's energy.", "known_errors": ["Against 15 barriers of small molecules on Ru, Rh, Ir and NiAl, derived from measurements (three are those of functionals that match molecular beams, one of them RPBE), the mean absolute error was 0.41 eV (46% of the mean size) in rev-vdW-DF2, 0.50 (55%) in r²SCAN+rVV10, 0.35 (39%) in optB88-vdW and 0.16 (18%) in RPBE. On average rev-vdW-DF2 put the 7 from the gas 0.56 eV (77%) too low, the 5 splittings on the surface 0.29 eV (31%) too low and the 3 recombinations 0.28 eV (22%) too high. In rev-vdW-DF2, 29 differences between them of over 0.2 eV (0.87 on average) were 58% off, and 86% had the right sign. So rev-vdW-DF2 missed our pass mark (0.2 eV and 25%, with differences under 50% off and 85% right in sign). RPBE met it. Trends between faces are barely tested. No measured case had a halogen, a precursor or a large ligand, or was on Mo or a silicide.", "In all 26 whole reactions that were checked against tabulated enthalpies (of metal halides, carbonyls and RuO₄), all four methods put the way from the gaseous precursor to the film too far uphill, by a mean 1.6 to 1.9 eV a molecule (47% to 57% of the mean size). Their spread doesn't show this error, and how it's shared among the steps is unknown.", "A random 162 steps were searched again on PET-MAD alone, about three times as hard and from another seed. In rev-vdW-DF2 its top was over 0.1 eV lower (about 14% of a typical barrier) in 24, and that much higher in 11. Only 10 of the lower ones were converged saddles that lead to the products, and those were at most 0.5 eV lower.", "As a test of the program alone, VASP made r²SCAN+rVV10 single points on the same structures for 1099 steps of smaller fragments without spin. Its barriers differed from our DFT code's by a mean 0.004 eV (0.6% of their mean size), and by at most 0.03."], "outcome": "The top is a saddle that was converged on DFT's forces, with a negative curvature along its mode. DFT relaxations from its two sides gave the structures before and after it. Those could stop at 0.05 eV/Å, so either may be a shelf and no true minimum.", "top_above_the_reactants_eV": {"rev-vdW-DF2": 1.01, "r²SCAN+rVV10": 1.05, "optB88-vdW": 1.05, "RPBE": 1.06, "range": "0.05 eV, 5% of their mean size (0.04 eV without RPBE)"}, "reaction_energy_eV": {"rev-vdW-DF2": 0.17, "r²SCAN+rVV10": 0.11, "optB88-vdW": 0.24, "RPBE": 0.36, "range": "0.25 eV, 114% of their mean size (0.13 eV without RPBE)", "signs": "agree"}, "rates": {"about": "By transition-state theory, at kT/h over the highest in free energy of the top and the two sides, with no tunnelling, diffusion or count of equivalent paths. Where two fragments meet, a constant is per site, and is to be multiplied by both coverages. The adsorbate's atoms vibrate harmonically on a rigid slab, with imaginary modes and those under 50 cm⁻¹ raised to that, which understates the entropy of what is loosely bound.", "°C": [200, 300, 400], "forward": {"rev-vdW-DF2_zero_point_change_to_the_top_eV": -0.17, "rev-vdW-DF2_prefactor_over_the_top_at_300_°C_per_s": "1.5e+13", "log10_rate_constant_per_s": {"rev-vdW-DF2": [4.2, 5.8, 7.0], "r²SCAN+rVV10": [3.8, 5.5, 6.7], "optB88-vdW": [3.7, 5.4, 6.7], "RPBE": [3.6, 5.4, 6.6], "range": [0.6, 0.4, 0.4], "range_without_RPBE": [0.5, 0.4, 0.3]}}, "backward": {"rev-vdW-DF2_zero_point_change_to_the_top_eV": -0.02, "rev-vdW-DF2_prefactor_over_the_top_at_300_°C_per_s": "1.6e+13", "log10_rate_constant_per_s": {"rev-vdW-DF2": [4.4, 6.0, 7.1], "r²SCAN+rVV10": [3.3, 5.1, 6.3], "optB88-vdW": [4.7, 6.2, 7.3], "RPBE": [5.8, 7.2, 8.1], "range": [2.5, 2.1, 1.8], "range_without_RPBE": [1.4, 1.1, 1.0]}}}, "in_rev-vdW-DF2": {"apart": {"Rh(Cp)*": "Rh to 5 Rh; C to 1 Rh (×4)", "Rh(cyclo[CCHCHCHCH])*": "Rh to 5 Rh; C to 1 Rh (×5)", "H*": "H to 2 Rh"}, "along_the_path": {"before": {"eV_against_the_top_on_the_structures_mesh": -0.55, "parting_C4–H5_Å": 1.11, "bonded": "Rh to 5 Rh; C to 1 Rh (×2)"}, "top": {"eV_against_the_top_on_the_structures_mesh": 0.0, "parting_C4–H5_Å": 1.66, "bonded": "Rh to 5 Rh; C to 1 Rh; C to 2 Rh; H to 1 Rh"}, "after": {"eV_against_the_top_on_the_structures_mesh": -0.55, "parting_C4–H5_Å": 2.83, "bonded": "Rh to 5 Rh; C to 1 Rh; C to 2 Rh; H to 2 Rh"}}, "at_the_top": {"bonds_to_the_slab_Å": {"Rh1–Rh(s)": [2.61, 2.61, 2.63, 2.7, 2.74], "C2–Rh(s)": [2.15], "C4–Rh(s)": [2.06, 2.12], "H5–Rh(s)": [1.63]}, "own_bonds_Å": {"C2–C4": 1.46, "Rh1–C6": 2.29, "C4–C6": 1.49, "Rh1–C8": 2.13, "C6–C8": 1.43, "Rh1–C10": 2.39, "C2–C10": 1.46, "C8–C10": 1.43}, "bader_charge_e": -0.11, "bader_charges_e": {"Rh1": 0.14, "C2": -0.09, "C4": -0.18, "C6": -0.07, "C8": -0.09, "C10": -0.08}, "work_function_eV": {"clean": 5.15, "with_it": 4.5}, "d_band_centre_of_the_bonded_atoms_when_clean_eV": -1.73, "largest_move_of_a_slab_atom_Å": 0.22, "wavenumbers_cm-1": "806i 78 99 139 157 167 216 239 296 373 405 567 588 732 753 771 789 818 853 945 974 1022 1045 1109 1229 1260 1337 1357 1813 3072 3101 3104 3129", "structure_Å": "Rh1 0.00 0.00 0.83; C2 -0.22 -2.64 2.16; H3 -0.76 -3.53 2.47; C4 1.08 -2.62 1.49; H5 2.18 -3.84 1.72; C6 1.65 -1.28 1.79; H7 2.68 -1.00 1.56; C8 0.80 -0.59 2.71; H9 1.07 0.28 3.32; C10 -0.42 -1.33 2.77; H11 -1.28 -1.08 3.39; Rh(s) 1.01 -0.69 -1.47; Rh(s) -1.11 1.02 -1.33; Rh(s) 1.32 1.84 -0.64; Rh(s) -2.53 -0.71 0.03; Rh(s) -0.46 -2.44 0.03; Rh(s) 1.75 -4.05 0.17"}}, "doubts": ["Some of these results are doubtful; see the notes after them."], "notes_on_the_results": {"doubts": ["Rh(Cp)* has a ring that lies on the slab, and holds its Rh by only one carbon, so it's well on the way to splitting.", "Rh(cyclo[CCHCHCHCH])* has a ring that lies on the slab, and holds its Rh by only one carbon, so it's well on the way to splitting."]}, "run_times": ["a search for a fragment's poses with the learned potential PET-MAD (83 atoms): 584 s on 16 vCPUs (AMD EPYC).", "a search for a step's saddles with the learned potential PET-MAD (83 atoms): 531 s on 16 vCPUs (AMD EPYC).", "rev-vdW-DF2 search for a saddle and its ends in our DFT code, with the learned potential PET-MAD choosing the steps (83 atoms): 638 s on 16 vCPUs (AMD EPYC).", "rev-vdW-DF2 relaxation of a slab in our DFT code (72 atoms): 34 s on 16 vCPUs (AMD EPYC).", "rev-vdW-DF2 single point on a slab in our DFT code, with a search for lower electronic states, 3 runs (72 to 83 atoms): 25 to 695 s each on 16 vCPUs (AMD EPYC, Intel Xeon).", "r²SCAN+rVV10 single point on a slab in our DFT code, with a search for lower electronic states, 2 runs (72 to 83 atoms): 122 to 578 s each on 16 vCPUs (AMD EPYC, Intel Xeon).", "optB88-vdW single point on a slab in our DFT code, with a search for lower electronic states, 2 runs (72 to 83 atoms): 38 to 59 s each on 16 vCPUs (AMD EPYC).", "RPBE single point on a slab in our DFT code, with a search for lower electronic states, 2 runs (72 to 83 atoms): 29 to 39 s each on 16 vCPUs (AMD EPYC).", "searches for saddles and their ends with a learned potential, and not DFT (83 atoms): 16 s on one shared H100.", "rev-vdW-DF2 force constants of an adsorbate by finite differences in our DFT code, 2 runs (83 atoms): 926 to 1,009 s each on 16 vCPUs (AMD EPYC, Intel Xeon)."]}